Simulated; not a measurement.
{"formula": "Mg3PdPt2", "space_group": "Cmmm", "property": "orbital make-up of the electronic states", "method": {"name": "r²SCAN, with Löwdin's projections of the states", "program": "our DFT code", "known_error": "In our tests on 61 crystals, our DFT code and VASP agreed within 0.05 eV on a centre and 1 point on a share nine times in ten, but another choice of orbitals often changes a share by 10 to 60% of itself, and typically moves a centre by 0.1 eV, or by 0.3 for an early metal's d and 0.7 for a metal's p."}, "notes": ["Our DFT code projects the states on free atoms' orbitals, made orthogonal by Löwdin's method, and our own script averages over energy, so counts and shares are approximate.", "A shell's centre is the mean energy of the middle 80% of its filled states, over all its element's atoms, and its marks are the means around their 10% and 90% points. Its count includes its share of the bonds, so a formally empty shell has one too.", "Energies are from the Fermi level, and states are counted down to −12 eV. A shell may have gaps between its marks, so its centre is a mean and needn't be a level. Weight in a distant band can pull a mark far out, and the centre too.", "Densities of states are of both spins, and are converged to about 5%, except beside narrow peaks and in dips. Those at the Fermi level are averaged over about 0.1 eV, so beside a steep edge they take in its tail.", "These states are calculated without spin–orbit coupling, which would split Pt 5d."], "caution": "Some of these results are doubtful; see the notes after them.", "values": {"filled_shells": {"Pd 4d": {"electrons_per_atom": 9.6, "centre_eV": -3.27, "lower_mark_eV": -4.7, "upper_mark_eV": -2.0}, "Pt 5d": {"electrons_per_atom": 9.4, "centre_eV": -3.31, "lower_mark_eV": -4.8, "upper_mark_eV": -1.9}}, "states_at_the_fermi_level_per_eV_per_atom": 0.2, "mean_states_per_eV_per_atom_in_ranges_from_the_fermi_level": {"−1.5 to 0 eV": 0.28, "−0.3 to 0 eV": 0.2, "0 to 0.3 eV": 0.2, "0 to 1.5 eV": 0.29}, "shares_at_the_fermi_level_percent": {"Pt 5d": 17, "Pd 4d": 6, "the rest": 77}, "states_at_the_fermi_level_per_eV_per_atom_of_its_element": {"Pd 4d": 0.073, "Pt 5d": 0.099}}, "structure": {"cell": {"a": 4.236, "b": 12.704, "c": 3.46}, "sites": [["Mg", "2a", 0, 0, 0], ["Mg", "4i", 0, 0.3321, 0], ["Pd", "2c", 0.5, 0, 0.5], ["Pt", "4j", 0, 0.1663, 0.5]], "relaxed_in": "r²SCAN", "starting_structure": "a calculated one from the Alexandria database"}, "ground_state": {"method": "r²SCAN", "program": "our DFT code", "energy_above_hull_meV_per_atom": 6, "magnetic_order": "none"}, "notes_on_the_results": {"notes": ["Within 1.5 eV of the Fermi level the density of states, per eV and atom and averaged over about 0.1 eV, is highest (0.46) at the lower end of that range. Within 1.5 eV of the Fermi level it is lowest (0.19) at −0.05 eV.", "The rest of the states lies in shells that aren't named, such as most elements' outer s, or in no orbital, as between the atoms. At the Fermi level it is so large that the named shells are a poor description. Most metals' empty p shells aren't projected on, so their neighbours' counts and shares take in part of that weight."]}, "run_times": {"this_property": ["Our DFT code, r²SCAN single point with density of states (6 atoms, 810 k-points, 4,864-point k-mesh for the density of states): 15 s on 16 vCPUs (AMD EPYC)."]}}